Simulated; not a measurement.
{"formula": "Cs2MoO2S2", "space_group": "C2/c", "property": "orbital make-up of the electronic states", "method": {"name": "r²SCAN+rVV10, with Löwdin's projections of the states", "program": "our DFT code", "known_error": "In our tests on 61 crystals, our DFT code and VASP agreed within 0.05 eV on a centre and 1 point on a share nine times in ten, but another choice of orbitals often changes a share by 10 to 60% of itself, and typically moves a centre by 0.1 eV, or by 0.3 for an early metal's d and 0.7 for a metal's p."}, "notes": ["Our DFT code projects the states on free atoms' orbitals, made orthogonal by Löwdin's method, and our own script averages over energy, so counts and shares are approximate.", "A shell's centre is the mean energy of the middle 80% of its filled states, over all its element's atoms, and its marks are the means around their 10% and 90% points. Its count includes its share of the bonds, so a formally empty shell has one too.", "What a shell has below the lowest energy that is counted, as in the 2s bands of N, O and F, is left out, so its count can be short.", "Energies are from the valence-band top, and states are counted down to −12 eV, or −17 for Cs 5p. A shell may have gaps between its marks, so its centre is a mean and needn't be a level. Weight in a distant band can pull a mark far out, and the centre too.", "The shares of the highest filled and the lowest empty state are means over any states that are degenerate with them. Those within 0.3 eV can differ, since a flatter band nearby can outweigh that state.", "The rest of the states lies in shells that aren't named, such as most elements' outer s, or in no orbital, as between the atoms. Most metals' empty p shells aren't projected on, so their neighbours' counts and shares take in part of that weight.", "The empty d shell of Cs isn't projected on, so the other atoms' shares take in part of that weight.", "These states are calculated without spin–orbit coupling, which would split Cs 5p.", "The remaining notes are on the crystal's structure and ground state.", "The gap in r²SCAN+rVV10 is typically 20 to 30% too narrow, by our tests."], "values": {"filled_shells": {"Cs 5p": {"electrons_per_atom": 6.0, "centre_eV": -7.13, "lower_mark_eV": -7.4, "upper_mark_eV": -6.4}, "Mo 4d": {"electrons_per_atom": 4.1, "centre_eV": -3.78, "lower_mark_eV": -6.6, "upper_mark_eV": -2.2}, "O 2p": {"electrons_per_atom": 4.8, "centre_eV": -3.09, "lower_mark_eV": -4.6, "upper_mark_eV": -1.2}, "S 3p": {"electrons_per_atom": 4.8, "centre_eV": -1.27, "lower_mark_eV": -2.9, "upper_mark_eV": -0.3}}, "shares_within_0.3_eV_of_the_valence_band_top_percent": {"S 3p": 95, "O 2p": 2, "Mo 4d": 1, "the rest": 2}, "shares_within_0.3_eV_of_the_conduction_band_bottom_percent": {"Mo 4d": 49, "S 3p": 28, "O 2p": 12, "the rest": 11}, "shares_of_the_highest_filled_state_percent": {"S 3p": 98, "the rest": 2}, "shares_of_the_lowest_empty_state_percent": {"Mo 4d": 48, "S 3p": 30, "O 2p": 10, "the rest": 12}}, "structure": {"cell": {"a": 11.605, "b": 7.685, "c": 9.777, "beta": 117.91}, "sites": [["Cs", "8f", 0.1976, 0.0598, 0.3364], ["Mo", "4e", 0, 0.5808, 0.25], ["O", "8f", 0.1403, 0.4529, 0.3177], ["S", "8f", 0.0132, 0.2506, 0.9416]], "relaxed_in": "r²SCAN+rVV10", "starting_structure": "a calculated one from the Materials Project"}, "ground_state": {"method": "r²SCAN+rVV10", "program": "our DFT code", "energy_above_hull_meV_per_atom": 0, "magnetic_order": "none"}, "notes_on_the_results": {"notes": ["The highest energy at which Cs 5p holds most of the states is −6.80 eV, and the next band begins 2.30 eV above that."]}, "run_times": {"this_property": ["Our DFT code, r²SCAN+rVV10 single point with density of states (14 atoms, 5×5×5 k-mesh, 10×10×10 k-mesh for the density of states): 51 s on 16 vCPUs (AMD EPYC)."]}}